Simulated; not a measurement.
{"formula": "Rb2ZnPd3F12", "space_group": "C2/m", "property": "Bader charges", "method": {"name": "r²SCAN, with Bader's analysis of the density", "program": "our DFT code", "known_error": "In our tests on over 100 crystals, our DFT code's and VASP's mean charges of an element differed by 0.01 e in the median, and by about 0.3 e at most, in perchlorates, where our DFT code's match a calculation with all the electrons."}, "notes": ["Sites are numbered by element in the order of the structure's list, and are given only where an element's atoms differ by 0.05 e or more.", "A Bader charge is not an oxidation state: in a salt it's usually smaller, and in an alloy it also counts how the atoms share the space.", "Our own script averages the atoms' charges, and gives any maximum of the density on a bond between two like atoms of a non-metal or metalloid to those atoms.", "Electrons between the atoms, as in an electride, count as an atom's unless the density has a maximum there.", "The remaining notes are on the crystal's structure and ground state.", "Without a U, r²SCAN can turn an insulating oxide or halide with moments into a metal.", "r²SCAN can give a metal moments that are too large, or that the real one lacks, and can choose the wrong order."], "caution": "The crystal's structure or ground state is in some doubt; see the notes after the results.", "structure": {"cell": {"a": 12.749, "b": 7.453, "c": 7.452, "beta": 122.21}, "sites": [["Rb", "4i", 0.3473, 0, 0.6305], ["Zn", "2a", 0, 0, 0], ["Pd", "2c", 0, 0, 0.5], ["Pd", "4e", 0.25, 0.25, 0], ["F", "4i", 0.0618, 0, 0.3137], ["F", "4i", 0.326, 0, 0.0694], ["F", "8j", 0.1242, 0.1941, 0.0825], ["F", "8j", 0.1329, 0.1957, 0.6655]], "relaxed_in": "r²SCAN", "starting_structure": "a calculated one from the Alexandria database"}, "values": {"mean_charges_e": {"Rb": 0.94, "Zn": 1.55, "Pd": 1.52, "F": -0.67}, "charges_of_unlike_sites_e": {"Pd1": 1.6, "Pd2": 1.48, "F1": -0.65, "F2": -0.62, "F3": -0.7, "F4": -0.66}, "mean_basin_volumes_Å3": {"Rb": 30.7, "Zn": 8.3, "Pd": 13.1, "F": 15.2}}, "ground_state": {"method": "r²SCAN", "program": "our DFT code", "energy_above_hull_meV_per_atom": 51, "magnetic_order": "antiferromagnetic", "kind_of_order_is_decided_in_this_method": false}, "notes_on_the_results": {"notes": ["The basins leave out 3% of the cell, where the density is under 0.001 electrons per bohr³.", "The remaining notes are on the crystal's structure and ground state.", "The crystal's relaxation began in space group R-3m with 18 atoms in the primitive cell, and didn't keep that symmetry.", "The magnetic order is undecided, since the lowest states are too close to rank with confidence.", "Against the structure on which the magnetic orders were first compared, the lowest one's relaxation strains the crystal by up to 3.3% and shifts atoms by up to 0.12 Å."]}, "run_times": {"this_property": ["Our DFT code, r²SCAN single point with Bader charges (36 atoms, 200 k-points, spin-polarised): 3.1 min on 16 vCPUs (Intel Xeon)."]}}